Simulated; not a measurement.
{"formula": "Ti3SiC2", "space_group": "P6_3/mmc", "property": "vacancy", "of": {"defect": "Si vacancy", "charge": 0}, "method": {"name": "r²SCAN supercell, relaxed in a fixed cell", "program": "dft", "known_error": "In 25 pure metals the vacancy's energy was 0.3 eV from the measured one on average and up to 1.1 eV off; no alloy or metallic compound was checked, and of magnetic compounds only two oxides, whose O vacancies were 0.3 and 0.9 eV too high."}, "notes": ["It is in a supercell of 108 atoms that repeats every 9.2 Å.", "In the compound the chemical potential of Si is at most its element's, and wherever it is lower, the vacancy costs less by as much."], "structure": {"cell": {"a": 3.067, "c": 17.68}, "sites": [["Ti", "2a", 0, 0, 0], ["Ti", "4f", "1/3", "2/3", 0.1349], ["Si", "2b", 0, 0, 0.25], ["C", "4f", "1/3", "2/3", 0.5725]], "relaxed_in": "r²SCAN", "starting_structure": "a measured one from the Crystallography Open Database"}, "values": {"formation_energy_with_its_atom_put_in_its_element_eV": 2.0, "the_same_with_no_atom_moved_eV": 2.21, "element_as": "Si (space group Fd-3m)", "change_of_net_moment_muB": 0.0}, "ground_state": {"method": "r²SCAN", "program": "dft", "energy_above_hull_meV_per_atom": 0, "magnetic_order": "none"}, "notes_on_the_results": {"notes": ["Relaxing moves the nearest atoms: 6 Ti by 0.03 Å outwards on average; 6 Si by 0.07 Å inwards on average.", "A learned potential (PET-OMat) gave DFT its first guess, and found no other low minimum by pushing the atoms around this vacancy."]}, "run_times": {"this_property": ["The learned potential PET-OMat, relaxations of a supercell with a vacancy (107 atoms, 1 defect position): 46 s on 16 vCPUs (AMD EPYC).", "r²SCAN relaxation in a fixed cell, 2 runs (18 k-points): 3.3 min (108 atoms, 4 steps) and 15 min (107 atoms, 5 steps) on 16 vCPUs.", "r²SCAN single point, 5 runs: from 4 s (12 atoms, 1,764 k-points) to 9.2 min (107 atoms, 18 k-points, spin-polarised) on 16 vCPUs, summing to 24 min.", "r²SCAN single point (12 atoms, 162 k-points): 9 s on 4 vCPUs (Intel Xeon).", "Together these used 12 vCPU-hours.", "Its runs, timed or not, include those on the perfect crystal, but not any shared ones behind its element's energy."]}}